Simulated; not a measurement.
{"step": "Pt(CH3)3(Cp)* → Pt(cyclo[CCHCHCHCH])(CH3)3* + H*", "covered_by": "N(CH3)2*, 6 in the cell, or 3.8 a nm²", "abbreviations": {"Cp": "cyclopentadienyl, C5H5"}, "face": "PtSi(011)", "about": "Part of a network of reactions for the thermal atomic layer deposition of PtSi on itself. The slab was cut from the crystal at rev-vdW-DF2's lattice (a = 5.657, b = 3.626, c = 5.967 Å), and is 8.2 Å thick, with its lowest 50% of atoms held and Si outermost. In rev-vdW-DF2 it had the lowest surface energy of 37 endings of 9 low-index faces that aren't polar, each in its smallest cell, at chemical potentials midway between those of the film's equilibria with its two neighbouring solids. In rev-vdW-DF2's tests of this slab with Cl, CO and an adatom, a finer k-mesh than the energies' moved an energy of adsorption by up to 0.02 eV (1.4%), and more held layers by 0.11 eV (9.7%), where the percentages are of those energies' mean size.", "method": "Plane-wave PAW DFT in our DFT code. rev-vdW-DF2 made the structures and vibrations, from starts that learned potentials proposed, and r²SCAN+rVV10, optB88-vdW and RPBE are single points on those structures. optB88-vdW is close kin to rev-vdW-DF2, so their agreement shows little. RPBE has no dispersion, so it binds large fragments too weakly, to the slab and to each other. A star marks what is adsorbed. Energies are electronic, with no zero-point energy unless they say so. PET-MAD ran with D3 dispersion. The slab is Pt48Si48, with its lowest 48 atoms held, in a cell of 1.58 nm² by 27.5 Å, with a dipole correction. Its k-mesh is 2×2 shifted for structures and 2×2 shifted for energies, which are extrapolated from a Gaussian smearing of 0.2 eV. Each energy had a search for lower electronic states. rev-vdW-DF2's also tested for a magnet, and the other methods have spin only where it found one. In a bond or a structure the slab's atoms are marked (s) and the layer's (l), and z is from the slab's highest atom under the layer alone. Atoms count as bonded within 1.22 times the sum of their covalent radii plus 0.1 Å, and hollows of different stacking aren't told apart. Wavenumbers are with the slab held still, so by the reduced mass the stretch of a bond to one of its atoms is too low, by up to about half where that atom is much the lighter. The layer is held still too, so the stretch of a heavy atom's bond to one of its light atoms can be several times too low. The layer's copies are spectators, and whatever the equation names is added to them. Every structure has that same count, which stay whole on the slab but are arranged anew, and its energy is taken against the layer alone, as its own search arranged it, which needn't be the lowest way. What is added can squeeze the spectators into the rest of a small cell, which can cost more than on a wide face at this coverage. Only a metal atom that is added, bare or in a complex, may bond to spectators, and not if one of its ligands is their like. Any other bond to one counts as another species, and so as another step. Whether such a layer would form, or last at a process's temperature, isn't tested here. Each reactant and product is at its lowest found, in a cell of its own with the whole layer. But Pt(CH3)3(Cp)* was sought by landing the free molecule, so a lower form may lie behind a barrier. A path may pass through such a form, and the values still count from the given one.", "the_layer_alone_in_rev-vdW-DF2": {"copies_by_their_bonds": {"N to 1 Si": 6}}, "search": "The learned potential PET-MAD began 18 scans and 40 guesses with the bonds half made, tried tops in 64 further arrangements of the spectators, and refined the lowest. A further search put DFT's top on the clean face among the spectators. DFT tried only the lowest few paths, and a lower one may exist. Moves between sites, of the spectators too, are taken to be faster than the step.", "known_errors": ["Against 15 barriers of small molecules on Ru, Rh, Ir and NiAl, derived from measurements (three are those of functionals that match molecular beams, one of them RPBE), the mean absolute error was 0.41 eV (46% of the mean size) in rev-vdW-DF2, 0.50 (55%) in r²SCAN+rVV10, 0.35 (39%) in optB88-vdW and 0.16 (18%) in RPBE. On average rev-vdW-DF2 put the 7 from the gas 0.56 eV (77%) too low, the 5 splittings on the surface 0.29 eV (31%) too low and the 3 recombinations 0.28 eV (22%) too high. In rev-vdW-DF2, 29 differences between them of over 0.2 eV (0.87 on average) were 58% off, and 86% had the right sign. So rev-vdW-DF2 missed our pass mark (0.2 eV and 25%, with differences under 50% off and 85% right in sign). RPBE met it. Trends between faces are barely tested. No measured case had a halogen, a precursor or a large ligand, or was on Mo or a silicide.", "In all 26 whole reactions that were checked against tabulated enthalpies (of metal halides, carbonyls and RuO₄), all four methods put the way from the gaseous precursor to the film too far uphill, by a mean 1.6 to 1.9 eV a molecule (47% to 57% of the mean size). Their spread doesn't show this error, and how it's shared among the steps is unknown.", "That check is of clean faces. Among spectators only two values were checked, water's binding among O on Ru and CO's barrier to burning among O on Rh (with 0.44 of a layer, against the measured 0.5), and the mean absolute error was 0.18 eV (20% of the mean size) in rev-vdW-DF2, 0.33 (37%) in r²SCAN+rVV10, 0.18 (21%) in optB88-vdW and 0.27 (30%) in RPBE. These are too few for a pass.", "A lower arrangement may exist. A fragment that is no step's reactant has seldom had such a start.", "Of 161 random states and tops on covered faces, a search twice as long from another seed found one lower by over 0.1 eV for 29 (18%), by 1.12 eV at most, and only a higher one for 25. It found one for 1 of the 2 that had none.", "In 14 random cases with no spin in the narrower cells, VASP's r²SCAN+rVV10 gave the saddles' heights over their two ends within 0.008 eV of this program's on average (1.0% of their mean size), and 0.04 eV at worst."], "outcome": "The top is a saddle that was converged on DFT's forces, with a negative curvature along its mode. DFT relaxations from its two sides gave the structures before and after it. Those could stop at 0.05 eV/Å, so either may be a shelf and no true minimum.", "top_above_the_reactants_eV": {"covered": {"rev-vdW-DF2": 1.03, "r²SCAN+rVV10": 0.84, "optB88-vdW": 1.04, "RPBE": 2.13, "range": "1.29 eV, 102% of their mean size (0.20 eV without RPBE)"}, "clean": {"rev-vdW-DF2": 0.64, "r²SCAN+rVV10": 0.65, "optB88-vdW": 0.68, "RPBE": 0.96}}, "top_above_the_free_molecule_eV": {"covered": {"rev-vdW-DF2": 0.52, "r²SCAN+rVV10": 0.24, "optB88-vdW": 0.33, "RPBE": 2.51, "range": "2.27 eV, 252% of their mean size (0.28 eV without RPBE)", "signs": "agree"}, "clean": {"rev-vdW-DF2": -0.19, "r²SCAN+rVV10": -0.41, "optB88-vdW": -0.23, "RPBE": 1.08}}, "rise_of_the_top_from_the_clean_face_eV": {"rev-vdW-DF2": 0.71, "r²SCAN+rVV10": 0.65, "optB88-vdW": 0.55, "RPBE": 1.43, "range": "0.88 eV, 105% of their mean size (0.16 eV without RPBE)", "signs": "agree"}, "rates": {"about": "By transition-state theory, at kT/h over the highest in free energy of the top and the two sides, with no tunnelling, diffusion or count of equivalent paths. Where two fragments meet, a constant is per site, and is to be multiplied by both coverages. The adsorbate's atoms vibrate harmonically on a rigid slab, with imaginary modes and those under 50 cm⁻¹ raised to that, which understates the entropy of what is loosely bound. They leave out the layer's own vibrations and the entropy of its arrangements. The products apart have no energy here, so no rise to them is counted.", "°C": [200, 300, 400], "forward": {"rev-vdW-DF2_zero_point_change_to_the_top_eV": -0.18, "rev-vdW-DF2_prefactor_over_the_top_at_300_°C_per_s": "3.7e+11", "log10_rate_constant_per_s": {"rev-vdW-DF2": [2.4, 4.1, 5.2], "r²SCAN+rVV10": [4.5, 5.8, 6.7], "optB88-vdW": [2.3, 4.0, 5.1], "RPBE": [-9.3, -5.6, -3.0], "range": [13.8, 11.4, 9.7], "range_without_RPBE": [2.2, 1.8, 1.6]}}, "from_the_gas": {"about": "Of an ideal gas that is trapped at every collision, and then either leaves or takes this step, on 15 sites a nm². It assumes a free way to where the path begins, which may be a ready hole in the layer, so the real chance may be orders of magnitude lower.", "collisions_per_site_and_s_at_10_Pa": [4600.0, 4200.0, 3900.0], "log10_chance_per_collision_if_the_way_in_is_free": {"rev-vdW-DF2": [-10.9, -10.0, -9.4], "r²SCAN+rVV10": [-7.9, -7.6, -7.3], "optB88-vdW": [-8.8, -8.3, -7.9], "RPBE": [-32.1, -27.5, -24.3], "range": [24.2, 19.9, 17.0], "range_without_RPBE": [3.0, 2.4, 2.1]}}}, "in_rev-vdW-DF2": {"apart": {"Pt(CH3)3(Cp)*": "it lies clear of the slab"}, "along_the_path": {"before": {"eV_against_the_top_on_the_structures_mesh": -0.95, "parting_C14–H15_Å": 1.09, "bonded": "it lies clear of the slab"}, "top": {"eV_against_the_top_on_the_structures_mesh": 0.0, "parting_C14–H15_Å": 1.52, "bonded": "C to 1 Si; H to 1 Si"}, "after": {"eV_against_the_top_on_the_structures_mesh": -1.75, "parting_C14–H15_Å": 3.78, "bonded": "C to 1 Si; H to 1 Si"}}, "at_the_top": {"bonds_to_the_slab_Å": {"C14–Si(s)": [1.98], "H15–Si(s)": [1.84]}, "own_bonds_Å": {"Pt1–C2": 2.06, "Pt1–C6": 2.07, "Pt1–C10": 2.07, "C14–C16": 1.45, "Pt1–C18": 2.35, "C16–C18": 1.42, "Pt1–C20": 2.23, "C18–C20": 1.43, "Pt1–C22": 2.33, "C14–C22": 1.47, "C20–C22": 1.42}, "bader_charge_e": -0.58, "bader_charges_e": {"Pt1": 0.48, "C2": -0.04, "C6": -0.1, "C10": -0.1, "C14": -0.61, "C16": -0.08, "C18": -0.11, "C20": -0.08, "C22": -0.1}, "work_function_eV": {"the_layer_alone": 3.67, "with_it": 3.6}, "wavenumbers_cm-1": "1291i 35 46 58 78 88 118 133 142 173 199 211 214 229 232 244 269 301 340 534 536 545 567 601 763 777 791 807 817 824 830 837 842 848 860 873 893 981 1019 1039 1086 1126 1169 1197 1204 1240 1260 1330 1373 1387 1394 1406 1408 1417 1422 1426 2881 2931 2943 2989 3011 3019 3030 3032 3048 3121 3131 3142 3180", "to_the_nearest_spectators_Å": ["H17–H(l) 2.09", "H13–H(l) 2.16", "H23–C(l) 2.40"], "structure_Å": "Pt1 0.00 0.00 4.16; C2 -0.81 0.23 6.04; H3 -1.90 0.08 5.97; H4 -0.60 1.24 6.43; H5 -0.36 -0.53 6.70; C6 -0.76 1.89 3.82; H7 -0.66 2.04 2.72; H8 -1.83 1.91 4.09; H9 -0.23 2.68 4.36; C10 1.69 0.93 4.91; H11 1.44 1.84 5.49; H12 2.20 0.22 5.58; H13 2.36 1.21 4.09; C14 -0.36 -1.13 1.84; H15 -0.15 0.30 1.38; C16 0.86 -1.65 2.43; H17 1.81 -1.65 1.91; C18 0.59 -2.22 3.70; H19 1.31 -2.74 4.34; C20 -0.81 -2.07 3.96; H21 -1.34 -2.45 4.83; C22 -1.38 -1.35 2.87; H23 -2.45 -1.18 2.74; Si(s) -0.79 -1.57 -0.04; Si(s) 0.29 1.48 0.04; H(l) 3.32 -0.76 3.05; H(l) 1.73 2.64 2.60; C(l) -4.18 0.37 2.13"}}, "notes": ["Pt(CH3)3(Cp)* is bound differently on the clean face (C to 1 Si), so the two faces' values are of unlike states.", "In RPBE the reactant lies above the free molecule at this structure, so barriers and rates from that state mean little there."], "run_times": ["a search for a fragment's layers with the learned potential PET-MAD (204 atoms): 10,237 s on 16 vCPUs (AMD EPYC).", "anneals by molecular dynamics, and relaxations with a learned potential, and not DFT (150 atoms): 107 s on one shared H100.", "relaxations with a learned potential, and not DFT (150 atoms): 2 s on one shared H100.", "rev-vdW-DF2 relaxation of a slab in our DFT code, 4 runs (150 atoms): 152 to 258 s each on 16 vCPUs (AMD EPYC).", "rev-vdW-DF2 single point on a slab in our DFT code, with a search for lower electronic states, 4 runs (150 to 173 atoms): 87 to 437 s each on 16 vCPUs (AMD EPYC, Intel Xeon).", "a search for a fragment's poses with the learned potential PET-MAD (119 atoms): 1,479 s on 16 vCPUs (Intel Xeon).", "a search for a step's saddles with the learned potential PET-MAD, 3 runs (119 to 173 atoms): 1,335 to 2,415 s each on 16 vCPUs (AMD EPYC).", "a search for a fragment's poses among spectators with the learned potential PET-MAD (173 atoms): 1,132 s on 16 vCPUs (Intel Xeon).", "rev-vdW-DF2 search for a saddle and its ends in our DFT code, with the learned potential PET-MAD choosing the steps, 2 runs (173 atoms): 1,706 to 2,903 s each on 16 vCPUs (AMD EPYC).", "r²SCAN+rVV10 single point on a slab in our DFT code, with a search for lower electronic states, 2 runs (150 to 173 atoms): 227 to 395 s each on 16 vCPUs (AMD EPYC, Intel Xeon).", "optB88-vdW single point on a slab in our DFT code, with a search for lower electronic states, 2 runs (150 to 173 atoms): 59 to 71 s each on 16 vCPUs (AMD EPYC, Intel Xeon).", "RPBE single point on a slab in our DFT code, with a search for lower electronic states, 2 runs (150 to 173 atoms): 63 to 121 s each on 16 vCPUs (Intel Xeon).", "rev-vdW-DF2 force constants of an adsorbate by finite differences in our DFT code, 4 runs (173 atoms): 883 to 1,063 s each on 16 vCPUs (AMD EPYC)."]}